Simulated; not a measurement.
{"formula": "MnAu5Zn", "space_group": "P4/mmm", "property": "altermagnetism and spin splitting", "method": {"name": "r²SCAN", "program": "dft", "known_error": "Its classing of a given order agreed with a second analysis for all 137 antiferromagnets in our tests, so it is as sure as the calculated order and structure."}, "notes": ["In the calculated order, spins are opposed in half of the Mn–Mn pairs at 4.17 Å and in all at 5.90 Å. The real crystal's pattern can be another.", "The values leave out spin–orbit coupling.", "The remaining notes are on the crystal's structure and ground state.", "r²SCAN can give a metal moments that are too large, or that the real one lacks, and can choose the wrong order."], "caution": "The crystal's structure or ground state is in some doubt; see the notes after the results.", "structure": {"cell": {"a": 4.172, "c": 7.065}, "sites": [["Mn", "1a", 0, 0, 0], ["Au", "1c", 0.5, 0.5, 0], ["Au", "4i", 0, 0.5, 0.2791], ["Zn", "1d", 0.5, 0.5, 0.5]], "relaxed_in": "r²SCAN", "starting_structure": "a calculated one from the Alexandria database"}, "values": {"is_altermagnet": false, "largest_spin_moment_within_a_sphere_μB": 4.4}, "ground_state": {"method": "r²SCAN", "program": "dft", "energy_above_hull_meV_per_atom": 48, "magnetic_order": "antiferromagnetic"}, "notes_on_the_results": {"notes": ["It isn't an altermagnet, since a translation takes one spin's atoms to the other's, which makes the two spins' bands the same at every k-point. None of the orders that were searched is one.", "The remaining notes are on the crystal's structure and ground state.", "In its magnetic order, a distortion strains the crystal by up to 0.3%, which is averaged out in the structure that is given."]}}